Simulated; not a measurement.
{"formula": "LiMn(SO4)(OH)", "space_group": "P2_1/c", "property": "altermagnetism and spin splitting", "method": {"name": "r²SCAN+U (U = 1.7 eV on Mn)", "program": "dft", "known_error": "Its classing of a given order agreed with a second analysis for all 137 antiferromagnets in our tests, and r²SCAN overstated the largest splitting by 40% in the one metal that we set against photoemission (Yang et al., arXiv:2405.12575)."}, "notes": ["These values belong to the calculated collinear order, which may well not be the real one, and another order would have others.", "A mean splitting is over a k-mesh with points where symmetry allows no splitting, which in our tests made it typically 5% too low, and can hide most of a small one.", "The remaining notes are on the crystal's structure and ground state.", "In our tests on oxides of divalent Mn or Ni, the gap in r²SCAN with a U was mostly too narrow, by up to 1.8 eV.", "r²SCAN+U can choose the wrong magnetic order, or give one to a crystal that really has none."], "caution": "Some of these results are doubtful; see the notes after them.", "structure": {"cell": {"a": 9.669, "b": 5.541, "c": 7.576, "beta": 109.87}, "sites": [["Li", "4e", 0.078, 0.0644, 0.3154], ["Mn", "4e", 0.4392, 0.2327, 0.371], ["H", "4e", 0.3249, 0.5039, 0.0927], ["S", "4e", 0.2055, 0.5643, 0.5094], ["O", "4e", 0.0961, 0.0831, 0.8662], ["O", "4e", 0.1522, 0.6866, 0.0057], ["O", "4e", 0.2324, 0.0429, 0.1979], ["O", "4e", 0.3471, 0.5627, 0.4703], ["O", "4e", 0.4218, 0.0691, 0.6241]], "relaxed_in": "r²SCAN+U (U = 1.7 eV on Mn)", "starting_structure": "a measured one from the Crystallography Open Database"}, "values": {"is_altermagnet": true, "largest_spin_moment_within_a_sphere_μB": 4.23, "wave_type": "d", "mean_splitting_in_the_top_1_eV_of_filled_states_eV": 0.017, "mean_splitting_in_the_bottom_1_eV_of_empty_states_eV": 0.008, "largest_splitting_in_those_filled_states_eV": 0.07, "is_clearly_below_other_sorts_of_order": false, "best_other_order_less_best_altermagnet_meV_per_magnetic_atom": 0.0}, "ground_state": {"method": "r²SCAN+U", "program": "dft", "energy_above_hull_meV_per_atom": 0, "magnetic_order": "antiferromagnetic"}, "notes_on_the_results": {"notes": ["In the calculated order, spins are parallel out to 3.52 Å, and opposed in all of the Mn–Mn pairs at 3.73 Å and in all at 3.79 Å. The real crystal's pattern can be another.", "It is an altermagnet, of d-wave type. No translation or inversion takes one spin's atoms to the other's, but a twofold screw rotation does. So the two spins' bands are split, with a sign that changes across two surfaces through Γ. Of the orders that were searched, the best that isn't an altermagnet lies within 0.5 meV per Mn of it, which is too close to rank. That compares the best order of each sort on the structure and k-points of the search's rougher runs, and so leaves out what each gains by relaxing. The two oppose about the same shares of the near pairs of spins, so a list of orders by those shares may show them as one. An order that alternates from cell to cell is no altermagnet. For each of the 7 distinct ways to double the cell, the one that is most like this order was also run, with no atom moved from this order's own relaxed structure. The lowest of those, which alternates across the (100) planes, lies within 0.5 meV per Mn of it, which is too close to rank. The energy that is given for the best other order counts the lowest of the doubled cells too.", "The splittings leave out spin–orbit coupling, and are between each band and the same band of the other spin at its k-point. The largest splitting found in the top 1 eV of the filled states is 0.070 eV, between −0.31 and −0.24 eV from the valence top, at a point near k = (0.2, 0.2, −0.2). Bands are paired in order of energy, which understates a splitting where they cross. Here k is in the reciprocal axes of the conventional cell."]}, "run_times": {"this_property": ["r²SCAN+U single point, 8 runs (spin-polarised): from 25 s (36 atoms, 64 k-points) to 53 s (72 atoms, 32 k-points) on 16 vCPUs (AMD EPYC), summing to 5.1 min."]}}